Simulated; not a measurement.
{"formula": "RuAs2", "space_group": "Pnnm", "property": "Seebeck coefficient against doping and temperature", "of": {"carriers": "electrons"}, "method": {"name": "Boltzmann equation at a constant relaxation time, on HSE06's bands with spin–orbit coupling, as our own script fitted them to its levels and r²SCAN's", "program": "The DFT code and BoltzTraP2 26.3.1", "known_error": "In our tests on 16 doped crystals with gaps under 1 eV in r²SCAN, it missed 66 measured coefficients by 20 μV/K in the median, and nine in ten by under 70."}, "notes": ["BoltzTraP2 interpolated the bands from 765 k-points that symmetry leaves distinct, and misses further points near the edges by about 1 meV.", "Each mass is that of one parabolic band with as many electrons and the same conductivity or Seebeck coefficient. Those are of the electrons alone, and count the undoped crystal's own among them.", "The values without an axis are for grains of all orientations side by side.", "While one sign of carrier conducts, the coefficient depends on how the relaxation time changes with energy, and not on its length. The second set of values has scattering in proportion to the density of states, which in doped crystals missed measurements by more, nearly always falling short, and sometimes had the wrong sign.", "Doping only moves the Fermi level in the static crystal's bands, which is crude at 10²¹ per cm³. Phonon drag and polarons are left out, and whether the crystal can be so doped or so heated isn't calculated."], "caution": "Some of these results are doubtful; see the notes after them.", "values": {"net_doping_per_cm3": [1e+18, 1e+19, 1e+20, 1e+21], "seebeck_coefficient_microvolt_per_K": {"300 K": [-507, -311, -133, -35], "600 K": [-598, -400, -210, -75], "900 K": [-426, -456, -266, -118]}, "seebeck_coefficient_with_scattering_by_density_of_states_microvolt_per_K": {"300 K": [-457, -264, -98, -15], "600 K": [-547, -350, -163, -29], "900 K": [-436, -397, -207, -48]}, "seebeck_coefficient_by_axis_microvolt_per_K": {"a": {"300 K": [-502, -306, -128, -32], "600 K": [-590, -392, -203, -67], "900 K": [-445, -446, -256, -106]}, "b": {"300 K": [-514, -318, -140, -38], "600 K": [-607, -410, -220, -83], "900 K": [-216, -464, -278, -128]}, "c": {"300 K": [-510, -314, -136, -37], "600 K": [-602, -404, -214, -78], "900 K": [-503, -462, -271, -122]}}, "conductivity_over_relaxation_time_1e18_per_ohm_m_s": {"300 K": [0.045, 0.45, 4.4, 39], "600 K": [0.043, 0.43, 4.3, 38], "900 K": [0.055, 0.42, 4.1, 37]}, "conductivity_over_relaxation_time_by_axis_1e18_per_ohm_m_s": {"a": {"300 K": [0.058, 0.58, 5.5, 42], "600 K": [0.053, 0.53, 5.1, 41], "900 K": [0.063, 0.49, 4.7, 39]}, "b": {"300 K": [0.019, 0.19, 2.0, 20], "600 K": [0.02, 0.2, 2.0, 20], "900 K": [0.031, 0.2, 2.0, 20]}, "c": {"300 K": [0.058, 0.58, 5.8, 54], "600 K": [0.058, 0.58, 5.8, 53], "900 K": [0.071, 0.57, 5.6, 53]}}, "undoped_seebeck_coefficient_microvolt_per_K": {"600 K": 313, "900 K": 167}, "undoped_seebeck_coefficient_with_scattering_by_density_of_states_microvolt_per_K": {"600 K": 281, "900 K": 21}, "undoped_seebeck_coefficient_by_axis_microvolt_per_K": {"a": {"600 K": 238, "900 K": 111}, "b": {"600 K": 660, "900 K": 460}, "c": {"600 K": 120, "900 K": -9}}, "undoped_conductivity_over_relaxation_time_1e18_per_ohm_m_s": {"600 K": 0.00088, "900 K": 0.039}, "undoped_conductivity_over_relaxation_time_by_axis_1e18_per_ohm_m_s": {"a": {"600 K": 0.00098, "900 K": 0.042}, "b": {"600 K": 0.00074, "900 K": 0.033}, "c": {"600 K": 0.00094, "900 K": 0.042}}, "undoped_carriers_of_each_sign_per_cm3": {"600 K": 7200000000000000.0, "900 K": 3.9e+17}, "fermi_level_above_the_conduction_band_bottom_eV": {"300 K": [-0.09, -0.03, 0.06, 0.3], "600 K": [-0.23, -0.11, 0.03, 0.29], "900 K": [-0.39, -0.22, -0.02, 0.27]}, "conductivity_mass_in_electron_masses": {"300 K": [0.63, 0.63, 0.64, 0.73], "600 K": [0.65, 0.65, 0.66, 0.74], "900 K": [0.68, 0.68, 0.69, 0.76]}, "seebeck_mass_in_electron_masses": {"300 K": [1.1, 1.1, 1.1, 1.2], "600 K": [1.1, 1.1, 1.1, 1.3], "900 K": [1.2, 1.2, 1.2, 1.5]}, "highest_power_factor_over_relaxation_time_1e10_W_per_m_K2_s": {"300 K": 7.9, "600 K": 22, "900 K": 51}, "doping_at_that_power_factor_per_cm3": {"300 K": 1e+20, "600 K": 3e+20, "900 K": 1e+21}, "seebeck_coefficient_at_that_power_factor_microvolt_per_K": {"300 K": -136, "600 K": -129, "900 K": -118}, "gap_of_these_bands_eV": 0.97}, "structure": {"cell": {"a": 5.435, "b": 6.202, "c": 3.001}, "sites": [["Ru", "2a", 0, 0, 0], ["As", "4g", 0.1708, 0.3668, 0]], "relaxed_in": "r²SCAN", "starting_structure": "a measured one from the Crystallography Open Database"}, "ground_state": {"method": "r²SCAN", "program": "dft", "energy_above_hull_meV_per_atom": 0, "magnetic_order": "none"}, "notes_on_the_results": {"notes": ["The bands are r²SCAN's, corrected by a fit to HSE06's own levels at 82 k-points. Near the edges the fit misses a point that is left out of it by about 11 meV, on average.", "The bands have a gap of 0.97 eV, against a gap of 0.59 eV in r²SCAN with spin–orbit coupling. HSE06 was made self-consistent on a thin k-mesh, which can widen a narrow gap by about 0.05 eV.", "Within 0.3 eV of their bottom, the conduction bands have minima at a point near k = (0, 0, 0.23) (2 valleys). Here k is in the reciprocal axes of the conventional cell. Valleys with a barrier of under 15 meV between them count as one.", "The undoped crystal's own electrons and holes change the coefficient by 10 μV/K or more up to 10¹⁸ per cm³ at 900 K, and the second set's often at heavier doping and lower temperature too. Those values hang on the gap, and on giving electrons and holes the same relaxation time.", "The undoped values hang on the gap, and the coefficient above all on the assumption that electrons and holes have the same relaxation time. At 600 K they hold only for a perfect crystal, since a real one's defects can outnumber so few carriers. At 300 K the gap is too wide for the sums to give them.", "The highest power factor is sought among the dopings of 10¹⁷ to 10²¹ per cm³ that give the coefficient the carriers' own sign, and leave the Fermi level within 0.5 eV of the gap. At 900 K it is still rising at one of those limits.", "The remaining notes are on the crystal's structure and ground state.", "At its size, the gap in r²SCAN is typically 20 to 40% too narrow, by our tests, and can be under half the real one."]}, "run_times": {"this_property": ["r²SCAN+SOC single point with band energies, 9 runs (6 atoms, 168 k-points): from 8 s (bands at 34 k-points) to 18 s (bands at 147 k-points) on 16 vCPUs (AMD EPYC), summing to 1.9 min.", "r²SCAN+SOC single point with band energies (6 atoms, 168 k-points, bands at 14 k-points): 22 s on 4 vCPUs (AMD EPYC).", "Gaussian-process model of a hybrid's correction to the bands, 4 runs: 2 to 3 s each on 4 vCPUs (Intel Xeon), summing to 9 s.", "HSE06+SOC single point with band energies, 3 runs (6 atoms, 32 k-points, light settings): from 63 s to 76 s (both of those: bands at 20 k-points) on 16 vCPUs (AMD EPYC), summing to 3.5 min.", "BoltzTraP2, band interpolation and Boltzmann transport (6 atoms, 8 bands, 765 irreducible k-points): 42 s on 4 vCPUs (Intel Xeon).", "BoltzTraP2, band interpolation and search for valleys (6 atoms, 8 bands, 765 irreducible k-points): 40 s on 4 vCPUs (AMD EPYC).", "Together these used 94 vCPU-minutes."]}}